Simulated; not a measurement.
{"conductor": "W (bcc)", "boundary": "Σ13 (510)[001] symmetric tilt boundary", "disorientation_deg": 22.6, "guest": "B", "series": ["The resistance that guests add to the Σ13 (510)[001] symmetric tilt boundary of W (bcc)", "The resistance that B adds to conductors' grain boundaries"], "method": "Landauer transmission at zero bias between two semi-infinite perfect crystals, from plane-wave PAW DFT in our DFT code, in r²SCAN, PBEsol, LAK (the meta-GGA of Lebeda, Aschebrock and Kümmel) and PBEsol+SOC (with spin–orbit coupling), all on one structure. The junction's potential comes from a slab of 81 atoms, with about 15 Å or more of each crystal, k-points that span 38 Å or more, a Gaussian smearing of 0.1 eV and no search for lower electronic states. Each crystal's potential comes from a bulk run of its own. The plane waves fade out smoothly around 330 eV in r²SCAN, 330 eV in PBEsol, 570 eV in LAK and 330 eV in PBEsol+SOC. The conductance per area, G, is averaged over the electrons' energies at 300 K, with the atoms at rest, and is summed over 1,269 inequivalent k-points in r²SCAN, which the program refined. With G₁ and G₂ the perfect crystals' ballistic conductances, the specific resistance is 1/G − (1/G₁ + 1/G₂)/2, a formula that takes the arriving electrons' directions to be randomised. 1 fΩ m² is 10⁻¹⁵ Ω m². Those sizes and methods are of the cell with 3.91 guests per nm². The clean boundary has the same cutoffs, in its own repeat.", "structure_found_by": "The clean boundary is flat, ordered and at 0 K. 2,259 trials on interatomic potentials, ranked by the learned potential PET-MAD, proposed its forms. r²SCAN relaxed the best in a periodic bicrystal, whose boundaries are about 13 Å apart, and this is the lowest that ended soundly, or the simplest that ties with it. It was then set between two perfect crystals at r²SCAN's lattice, which were held at the offset of that bicrystal's grains, and r²SCAN relaxed the 20 Å between them again, in a slab with about 7 Å or more of each. At 1.3 guests per nm², a learned potential proposed the guest's sites, r²SCAN relaxed 2 of them, and the lowest sound one was taken. Each denser cell starts from that site in a smaller repeat, with no new search, so it needn't be the lowest form at its coverage, and whether it would form wasn't calculated. Every cell was relaxed as a bicrystal with guests at one of its two boundaries, whose grains could part and slide, and then between perfect crystals as the clean one was. The guests are an ordered array, and not a random one. The dilute guest had no moment over 0.1 μB, so no cell has spin.", "tests": "On 15 ordered grain boundaries in 11 conductors, 25 Å of each crystal in the slab changed the resistance by at most 0.5%. Relaxing a region about 10 Å thicker around each of those boundaries changed its resistance by at most 2%. As a second code, SIESTA with TBtrans repeated 200 of our smaller ordered boundaries in PBEsol, on the same structures and by the same formula. Of those, 95 had a guest, and 183 were drawn at random. It gave no result on 2 more. Our DFT code's whole resistance differed from SIESTA's by a median 1.3%, and by at most 20%. In seven null tests, in which the guest was the host's own atom in a shaken supercell, the resistance came within 1.5% of the clean boundary's, and our margin for a real change is twice that. Without the refined run, what the guests add in the main method moved by a median 0.2% of the clean boundary's resistance, and by at most 3%, in 51 cells of 19 cases. A null test at copper's coherent twin was then 3.6% off, so without that run the margin is 7% at a boundary that reflects under a tenth.", "lab_check": "We found no usable measurement of what a known amount of an impurity adds to a boundary's resistance. On elemental metals' clean boundaries this method missed its lab check, as in earlier studies, since real polycrystals resisted up to several times as much.", "the_dilute_site": {"about": "In r²SCAN, PBEsol and RPBE, on r²SCAN's structures, scaled to each method's lattice, at a fixed length and at 0 K. A negative energy favours the boundary over the guest's lowest site in the bulk. In 20 tests, twice the area moved such an energy by about 0.04 eV on average (3 to 6% of the mean size), and by 0.2 eV at most. The lab check above isn't of these energies.", "sort": "an added atom", "distance_from_the_boundary's_plane_A": 0.0, "segregation_energy_eV": {"r²SCAN": -4.81, "PBEsol": -4.68, "RPBE": -4.37}}, "by_coverage": [{"guests_per_nm2": 1.3, "guests'_spacing_along_their_rows_and_between_those_A": [9.4, 8.2], "doubts": ["Some of these results are doubtful; see the notes after them."], "results": {"r²SCAN": {"specific_resistance_fOhm_m2": 0.729, "conductance_per_fOhm_m2": 0.5359, "perfect_crystal's_ballistic_conductance_per_fOhm_m2": 0.879, "percent_of_channels_reflected": 39.1, "program's_estimate_of_the_k_sum's_error_in_the_conductance_percent": 0.7}, "PBEsol": {"specific_resistance_fOhm_m2": 0.703, "conductance_per_fOhm_m2": 0.574, "perfect_crystal's_ballistic_conductance_per_fOhm_m2": 0.962, "percent_of_channels_reflected": 40.3, "program's_estimate_of_the_k_sum's_error_in_the_conductance_percent": 0.9}, "LAK": {"specific_resistance_fOhm_m2": 0.791, "conductance_per_fOhm_m2": 0.4813, "perfect_crystal's_ballistic_conductance_per_fOhm_m2": 0.777, "percent_of_channels_reflected": 38.1, "program's_estimate_of_the_k_sum's_error_in_the_conductance_percent": 0.7}, "PBEsol+SOC": {"specific_resistance_fOhm_m2": 0.883, "conductance_per_fOhm_m2": 0.4732, "perfect_crystal's_ballistic_conductance_per_fOhm_m2": 0.813, "percent_of_channels_reflected": 41.8, "program's_estimate_of_the_k_sum's_error_in_the_conductance_percent": 0.8}}, "clean_boundary's_specific_resistance_fOhm_m2": {"r²SCAN": 0.788, "PBEsol": 0.755, "LAK": 0.857, "PBEsol+SOC": 0.942}, "added_resistance_fOhm_m2": {"r²SCAN": -0.06, "PBEsol": -0.052, "LAK": -0.066, "PBEsol+SOC": -0.059}, "added_as_percent_of_the_clean": {"r²SCAN": -8, "PBEsol": -7, "LAK": -8, "PBEsol+SOC": -6}, "agreement": "All 4 methods with a value have it lower the resistance, by 6% to 8%.", "in_r²SCAN": {"guest's_neighbours_within_1.25_times_its_shortest_bonds_A": {"W": [2.36, 2.36, 2.39, 2.39, 2.39, 2.39, 2.39, 2.39]}, "widening_over_the_clean_boundary_A": 0.04, "grains'_slide_from_the_start_A": 0.0, "largest_change_in_a_distance_under_3.5_A_from_the_start_A": 0.01, "guest's_Bader_charge_e": -1.18}, "notes_on_the_results": {"doubts": ["In r²SCAN and PBEsol and LAK and PBEsol+SOC this cell or the clean one lacks the second, refined self-consistent run, so their difference is less sure."]}}, {"guests_per_nm2": 3.91, "guests'_spacing_along_their_rows_and_between_those_A": [3.2, 8.1], "doubts": ["Some of these results are doubtful; see the notes after them."], "results": {"r²SCAN": {"specific_resistance_fOhm_m2": 1.02, "conductance_per_fOhm_m2": 0.4638, "perfect_crystal's_ballistic_conductance_per_fOhm_m2": 0.879, "percent_of_channels_reflected": 47.2, "program's_estimate_of_the_k_sum's_error_in_the_conductance_percent": 0.8}, "PBEsol": {"specific_resistance_fOhm_m2": 0.974, "conductance_per_fOhm_m2": 0.4957, "perfect_crystal's_ballistic_conductance_per_fOhm_m2": 0.958, "percent_of_channels_reflected": 48.3, "program's_estimate_of_the_k_sum's_error_in_the_conductance_percent": 0.9}, "LAK": {"specific_resistance_fOhm_m2": 1.02, "conductance_per_fOhm_m2": 0.4342, "perfect_crystal's_ballistic_conductance_per_fOhm_m2": 0.777, "percent_of_channels_reflected": 44.1, "program's_estimate_of_the_k_sum's_error_in_the_conductance_percent": 0.7}, "PBEsol+SOC": {"specific_resistance_fOhm_m2": 1.21, "conductance_per_fOhm_m2": 0.4093, "perfect_crystal's_ballistic_conductance_per_fOhm_m2": 0.813, "percent_of_channels_reflected": 49.7, "program's_estimate_of_the_k_sum's_error_in_the_conductance_percent": 0.9}}, "clean_boundary's_specific_resistance_fOhm_m2": {"r²SCAN": 0.788, "PBEsol": 0.755, "LAK": 0.857, "PBEsol+SOC": 0.942}, "added_resistance_fOhm_m2": {"r²SCAN": 0.23, "PBEsol": 0.219, "LAK": 0.159, "PBEsol+SOC": 0.271}, "added_as_percent_of_the_clean": {"r²SCAN": 29, "PBEsol": 29, "LAK": 19, "PBEsol+SOC": 29}, "agreement": "All 4 methods with a value have it raise the resistance, by 19% to 29%.", "in_r²SCAN": {"guest's_neighbours_within_1.25_times_its_shortest_bonds_A": {"W": [2.36, 2.36, 2.38, 2.38, 2.38, 2.38, 2.42, 2.42]}, "widening_over_the_clean_boundary_A": 0.09, "grains'_slide_from_the_start_A": 0.01, "largest_change_in_a_distance_under_3.5_A_from_the_start_A": 0.08, "guest's_Bader_charge_e": -1.13}, "notes_on_the_results": {"doubts": ["In r²SCAN and PBEsol and LAK and PBEsol+SOC this cell or the clean one lacks the second, refined self-consistent run, so their difference is less sure."]}}], "the_boundary": {"about": "In r²SCAN, for the clean boundary in the periodic bicrystal. A bond joins atoms within 3.83 Å. An atom is disturbed if its neighbours lie, as a root mean square, over a tenth of the shortest bond from their places in either grain.", "lattice_constants_A": [3.169, 3.169, 3.169], "energy_J_m2": 2.472, "excess_volume_A3_per_A2": 0.27, "repeat's_area_A2": 25.6, "the_boundary's_plane_is": "a mirror", "disturbed_atoms_per_nm2": 23.4, "net_bonds_missing_per_nm2": 11.7, "shortest_distances_A": {"bicrystal": {"W–W": 2.57}, "bulk": {"W–W": 2.74}}}, "structure_at_3.91_guests_per_nm2": {"guest's_place_among_the_atoms_between_counted_from_0": 17, "repeat_in_the_plane_A": [[3.169, 0.0, 0.0], [-1.5845, 8.0794, 0.0]], "lower_crystal": {"fills_the_heights_below_A": 3.241, "vectors_A": [[3.169, 0.0, 0.0], [1.5845, 8.0794, 0.0], [0.0, -3.1074, 0.6215]], "atoms_A": [["W", -0.793, 4.037, 6.659]]}, "atoms_between_A": [["W", 2.376, 3.413, 3.551], ["W", 2.376, 0.306, 4.169], ["W", 0.792, 5.276, 4.794], ["W", 0.792, 2.171, 5.417], ["W", -0.793, 7.139, 6.035], ["W", -0.793, 4.036, 6.663], ["W", 2.376, 0.92, 7.269], ["W", 0.792, 5.89, 7.919], ["W", 0.792, 2.804, 8.523], ["W", -0.793, 7.745, 9.115], ["W", -0.793, 4.645, 9.813], ["W", 2.376, 1.578, 10.318], ["W", 0.791, 6.448, 11.048], ["W", 0.791, 3.458, 11.703], ["W", 0.791, 0.25, 12.054], ["W", -0.793, 5.388, 13.369], ["W", 2.376, 2.097, 13.369], ["B", 0.791, 7.135, 13.369], ["W", 0.791, 0.25, 14.684], ["W", 0.791, 3.458, 15.035], ["W", 0.791, 6.448, 15.69], ["W", 2.376, 1.578, 16.419], ["W", -0.793, 4.645, 16.924], ["W", -0.794, 7.745, 17.622], ["W", 0.791, 2.805, 18.214], ["W", 0.791, 5.89, 18.818], ["W", 2.375, 0.92, 19.468], ["W", -0.794, 4.036, 20.074], ["W", -0.794, 7.139, 20.702], ["W", 0.791, 2.171, 21.32], ["W", 0.791, 5.277, 21.943], ["W", 2.375, 0.306, 22.568], ["W", 2.375, 3.413, 23.186]], "upper_crystal": {"fills_the_heights_above_A": 23.496, "vectors_A": [[-3.169, 0.0, 0.0], [-1.5845, -8.0794, 0.0], [0.0, 3.1074, 0.6215]], "atoms_A": [["W", -0.794, 4.037, 20.078]]}}, "run_times": ["r²SCAN relaxation between two leads, in our DFT code (54 atoms): 9 s on one H200.", "r²SCAN relaxation of a bicrystal and its third vector, in our DFT code, 2 runs (126 to 127 atoms): 77 to 99 s each on 32 vCPUs (AMD EPYC, AMD EPYC 9755).", "r²SCAN relaxation between two leads, in our DFT code, 2 runs (55 to 163 atoms): 91 to 431 s each on 32 vCPUs (AMD EPYC 9755, Intel Xeon).", "r²SCAN transmission in our DFT code, 3 runs (80 to 241 atoms): 67 to 395 s each on one H100.", "PBEsol transmission in our DFT code, 3 runs (80 to 241 atoms): 66 to 328 s each on one H100.", "LAK transmission in our DFT code, 3 runs (80 to 241 atoms): 126 to 846 s each on one H100.", "PBEsol+SOC transmission in our DFT code, 3 runs (80 to 241 atoms): 241 to 2,140 s each on one H100.", "r²SCAN relaxation of a bicrystal and its third vector, in our DFT code, 2 runs (42 to 43 atoms): 41 to 56 s each on 16 vCPUs (AMD EPYC)."]}